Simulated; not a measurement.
{"formula": "Mn7Fe3", "space_group": "P2_1", "property": "plasma frequency and Fermi velocity", "method": {"name": "r²SCAN", "program": "The DFT code and BoltzTraP2 26.3.1", "known_error": "In our tests on 28 metals, its plasma frequencies missed the measured ones by 13% in the median and were mostly too high, most of all in the magnets Fe and FeSn, at 1.7 and 2.6 times the measured."}, "notes": ["BoltzTraP2 interpolated the bands from 550 irreducible k-points. The sums over the Fermi surface are at 300 K, without spin–orbit coupling. The plasma frequency is Drude's, unscreened. All electrons are taken to have one mean free path λ, which isn't calculated. Correlations that make electrons heavier are left out.", "These are the figures of the magnetic order that is given, and can change much with that order.", "The remaining notes are on the crystal's structure and ground state.", "r²SCAN puts the magnetic metals Cr, Fe and Co too low in energy beside many of their compounds, so one that has been made can seem unstable, most of all where that element is among its competing phases.", "r²SCAN can give a metal moments that are too large, or that the real one lacks, and can choose the wrong order.", "r²SCAN's large moments on Mn made several metals' volumes over 5% too large in our tests."], "caution": "The crystal's structure or ground state is in some doubt; see the notes after the results.", "structure": {"cell": {"a": 6.507, "b": 6.4, "c": 6.471, "beta": 90.65}, "sites": [["Mn", "2a", 0.0509, 0, 0.0388], ["Mn", "2a", 0.1386, 0.3269, 0.2901], ["Mn", "2a", 0.1781, 0.9374, 0.4391], ["Mn", "2a", 0.203, 0.5748, 0.6286], ["Mn", "2a", 0.2936, 0.6761, 0.117], ["Mn", "2a", 0.3872, 0.9227, 0.7928], ["Mn", "2a", 0.4507, 0.2496, 0.5529], ["Fe", "2a", 0.0622, 0.1892, 0.6824], ["Fe", "2a", 0.3207, 0.312, 0.9333], ["Fe", "2a", 0.4343, 0.0612, 0.1834]], "relaxed_in": "r²SCAN", "starting_structure": "a calculated one from the Alexandria database"}, "values": {"plasma_frequency_eV": 1.47, "rms_fermi_velocity_1e5_m_per_s": 1.26, "resistivity_times_mean_free_path_1e-16_ohm_m2": 33.6, "lowest_plasma_frequency_eV": 1.32, "highest_plasma_frequency_eV": 1.61, "resistivity_times_mean_free_path_along_best_axis_1e-16_ohm_m2": 27.9, "resistivity_times_mean_free_path_along_worst_axis_1e-16_ohm_m2": 40.5, "spin_polarisation_of_current_percent": 56}, "ground_state": {"method": "r²SCAN", "program": "dft", "energy_above_hull_meV_per_atom": 94, "magnetic_order": "ferrimagnetic", "kind_of_order_is_decided_in_this_method": false}, "notes_on_the_results": {"notes": ["The plasma frequency is 1.61 eV at 2° from the normal to the bc plane, 1.48 along b and 1.32 at 2° from c, with a root mean square of 1.47.", "The resistivity times λ is 27.9 × 10⁻¹⁶ Ω m² at 3° from the normal to the bc plane, 34.7 along b and 40.5 at 3° from c, with a harmonic mean of 33.6.", "The mean plasma frequency is 1.30 eV for the majority spin and 0.69 eV for the minority spin, which add in squares. In these sums the two spins have 0.29 and 0.42 states per eV and atom, with root-mean-square velocities of 1.74 and 0.77 × 10⁵ m/s. With one relaxation time, the current's spin polarisation is 56%, in favour of the majority spin.", "The remaining notes are on the crystal's structure and ground state.", "The magnetic order is undecided, since the lowest states are too close to rank with confidence."]}, "run_times": {"this_property": ["r²SCAN single point with band energies, 9 runs (20 atoms, 320 k-points, spin-polarised): from 60 s (bands at 78 k-points) to 3.2 min (bands at 183 k-points) on 16 vCPUs (AMD EPYC), summing to 22 min.", "BoltzTraP2, band interpolation and Boltzmann transport, 3 runs (20 atoms): from 6 s (23 bands, 216 irreducible k-points) to 9 s (23 bands, 550 irreducible k-points) on 4 vCPUs (AMD EPYC), summing to 22 s.", "Together these used 5.8 vCPU-hours."]}}